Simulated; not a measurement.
{"step": "Si–H + HF → Si–F + H₂", "site": "a dangling bond on Si, backed by three Si (a centre of the Pb family)", "place": "0.8 Å into the Si from interface 1, Si(001) under Si₂N₂O", "stack": "Si₂N₂O on Si(001)", "series": ["a molecule that takes the H off one passivated site (at H119, a dangling bond on Si, backed by three Si (a centre of the Pb family)) in a stack of Si₂N₂O on Si(001), by the molecule", "the step X–H + HF → X–F + H₂ (X is the site's own atom), at the dangling bonds in a stack of Si₂N₂O on Si(001)"], "model": "The clean cell has 244 atoms and is 11.5 × 11.5 Å in the plane. It repeats 18 Å of Si and 10 Å of amorphous Si₂N₂O, with no vacuum. In the plane the Si has r²SCAN's lattice constant (a = 5.444 Å). The film is one small, fully bonded network of about 2.9 g/cm³, which stands in for the glass. The channel's atoms with one, two and three bonds to O or N number 2, 6 and 1 at interface 1, and 2, 6 and 1 at interface 2. The cell is one of 48 networks that were annealed by switching bonds under a model of springs, with eight H atoms on chosen sorts of site. The learned potential PET-MAD relaxed the lowest, and r²SCAN chose among eight for a low energy, a clean gap, a small field in the channel and a usual density. The first choice broke bonds as it aged, and this is a later one. The cell was aged until 47 anneals and pushes with PET-MAD proposed nothing that r²SCAN put 0.01 eV lower. r²SCAN then relaxed its atoms and its period. A real interface has many local structures, and this is only one.", "method": "Plane-wave PAW DFT in our DFT code, with waves that fade out about a cutoff of 510 eV and end at 561, the one k-point (¼, ¼, ¼) and 0.01 eV of Gaussian smearing. A model of springs sketched routes for this step, with its possible partners and the sides from which they meet. PET-MAD and another learned potential followed those, and proposed 2 routes. The meta-GGA r²SCAN took a single point at each one's top, and relaxed the ends of each, with all atoms free in a fixed lattice. It ran a climbing-image nudged elastic band of five inner images on 1 of them. The screened hybrid HSE06 then relaxed that route's ends and band again. The values in the double range-separated hybrid HISS are single points on HSE06's structures. The values in r²SCAN+rVV10 and the GGA RPBE are single points on r²SCAN's structures. The periodic images of each stage's fitted dipole are removed by this study's own model of layered dielectrics. Every functional's start, top and end were solved with a search for lower electronic states. This is one step at one site of one model, and another mechanism can be lower. The energies have no vibrations, tunnelling or temperature.", "known_errors": "Against 10 measured activation energies of H₂'s reaction with dangling bonds and of the H's loss, with zero-point terms, HSE06 was 0.35 eV off on average (16% of their size). That missed our marks, but beat predicting no change between like cases. The others' mean misses were: HISS 0.36 eV (17%), r²SCAN 0.39 eV (18%). At the Si and Ge of a channel, its barriers counted from H₂ in the gas were on average 0.33 eV too low (21%), and its energies to free an H atom 0.48 eV too high (18%). Some of the measured barriers count from H₂ dissolved in the oxide, which could move that first error by 0.1 eV (6%) either way. Those are all in Si, SiGe, SiC or SiO₂, and no other material's, passivant's or step's energy was checked. In 162 cases drawn at random, a wider search from another seed found a top over 0.1 eV lower in r²SCAN for 11, by up to 1.05 eV (65% of its barrier). In 124 cases, VASP's r²SCAN barrier on the same structures differed by 0.01 eV on average (0.9%). A site alone was relaxed once from the clean stack's structure, with no search for lower forms. ", "notes": ["In HSE06 and r²SCAN the program warned that an end may lie above its minimum, which would make the barrier from it too low.", "In HSE06 the path passes a well of at least 0.20 eV, so it is more than one step, and only one of its tops was climbed.", "In HSE06 the path dips at least 0.20 eV under its start on that side of the top, so the barrier from that dip is higher."], "conventions": "The reaction energy is the end's less the start's. Each is this route's own local minimum, with the reactants or the products side by side, and their lowest form can lie well under it. Atoms keep their numbers in the clean stack, but for added ones and the site's own H, which follow those, and z runs across the layers. Each near atom is given in one periodic image, so a bond may cross the cell's edge. An IAO charge is an atom's charge in our DFT code's intrinsic atomic orbitals.", "bonds_in_HSE06": {"broken": ["Si115–H245", "F246–H247"], "formed": ["Si115–F246", "H245–H247"]}, "barrier_eV": {"HSE06": 0.43, "HISS": 0.5, "r²SCAN": 0.33, "r²SCAN+rVV10": 0.34, "RPBE": 0.2}, "reverse_barrier_eV": {"HSE06": 1.26, "HISS": 1.41, "r²SCAN": 1.24, "r²SCAN+rVV10": 1.24, "RPBE": 1.02}, "reaction_energy_eV": {"HSE06": -0.83, "HISS": -0.9, "r²SCAN": -0.91, "r²SCAN+rVV10": -0.9, "RPBE": -0.82}, "eV over the neutral passivated site alone and HF in the gas": {"start": {"HSE06": 0.78, "HISS": 0.75, "r²SCAN": 0.58, "r²SCAN+rVV10": 0.4, "RPBE": 1.21}, "top": {"HSE06": 1.21, "HISS": 1.25, "r²SCAN": 0.91, "r²SCAN+rVV10": 0.74, "RPBE": 1.41}, "end": {"HSE06": -0.05, "HISS": -0.15, "r²SCAN": -0.33, "r²SCAN+rVV10": -0.5, "RPBE": 0.39}}, "eV over the neutral passivated site alone and H₂ in the gas": {"start": {"HSE06": 1.48, "HISS": 1.49, "r²SCAN": 1.51, "r²SCAN+rVV10": 1.4, "RPBE": 1.82}, "top": {"HSE06": 1.9, "HISS": 2.0, "r²SCAN": 1.84, "r²SCAN+rVV10": 1.74, "RPBE": 2.02}, "end": {"HSE06": 0.65, "HISS": 0.59, "r²SCAN": 0.6, "r²SCAN+rVV10": 0.5, "RPBE": 1.0}}, "reaction_energy_between_the_separated_parts_eV": {"HSE06": -0.69, "HISS": -0.74, "r²SCAN": -0.94, "r²SCAN+rVV10": -1.0, "RPBE": -0.61}, "agreement_of_the_functionals": {"spread_of_the_barrier": "0.30 eV, or 70% of HSE06's barrier", "all_give_the_reaction_energy_one_sign": true}, "paths": {"HSE06": {"distance_along_it_angstrom": [0.0, 2.11, 3.15, 5.07, 7.13, 8.62, 9.64], "uncorrected_energy_eV": [0.0, -0.2, -0.14, 0.22, 0.43, -0.81, -0.83], "lengths_angstrom": {"Si115–H245": [1.46, 1.47, 1.49, 2.41, 3.58, 3.62, 3.21], "Si115–F246": [2.67, 2.76, 2.85, 2.71, 1.89, 1.62, 1.62], "H245–H247": [2.47, 1.92, 1.61, 0.75, 0.75, 0.74, 0.74], "F246–H247": [0.95, 0.96, 0.96, 2.06, 2.72, 1.93, 2.25]}}, "r²SCAN": {"distance_along_it_angstrom": [0.0, 1.6, 2.77, 3.61, 5.18, 6.83, 8.82], "uncorrected_energy_eV": [0.0, 0.01, 0.05, 0.14, 0.12, 0.33, -0.91], "lengths_angstrom": {"Si115–H245": [1.46, 1.49, 1.51, 1.76, 2.72, 3.48, 3.18], "Si115–F246": [2.69, 2.85, 2.81, 2.8, 2.7, 1.93, 1.63], "H245–H247": [2.44, 1.51, 1.37, 0.81, 0.75, 0.74, 0.74], "F246–H247": [0.95, 0.94, 0.98, 1.72, 2.18, 2.6, 2.24]}}}, "hydrogen's_vibrations_in_r²SCAN": {"moving_atoms_with_all_others_held": ["H245", "H247"], "harmonic_modes_per_cm": {"start": [583, 678, 773, 926, 2319, 3203], "top": [153, 324, 357, 525, 712, 4376], "end": [89, 299, 458, 588, 724, 4411]}, "note": "The top's unstable mode needs atoms that are held here, so it isn't among these, and the top's zero-point term keeps a mode too many.", "zero_point_energy_to_add_eV": {"barrier": {"H": -0.126, "D": -0.089}, "reverse_barrier": {"H": -0.007, "D": -0.005}, "reaction_energy": {"H": -0.119, "D": -0.084}}}, "rates": {"about": "Estimates as (kT/h) exp(−barrier/kT), with any zero-point term above, and with no entropy or tunnelling. They are for atoms that already lie as at that end, so the supply of a reactant isn't in them. A barrier under 0.15 eV has none, nor has a path with no top between its ends, or an end that is held or that lies over a dip. The isotope ratio is from the harmonic partition functions of the modes above. An error of 0.1 eV is a factor of 18 at 125 °C, and of 6 at 400 °C.", "forward at 125 °C": {"log10_per_second": {"r²SCAN": 10.3, "r²SCAN+rVV10": 10.2}, "spread_in_decades": 0.1, "rate_over_that_with_D_for_every_moving_H": 1.7}, "forward at 400 °C": {"log10_per_second": {"r²SCAN": 11.6, "r²SCAN+rVV10": 11.5}, "spread_in_decades": 0.1, "rate_over_that_with_D_for_every_moving_H": 1.2}, "reverse at 125 °C": {"log10_per_second": {"HSE06": -2.9, "HISS": -4.8, "r²SCAN": -2.7, "r²SCAN+rVV10": -2.7, "RPBE": 0.1}, "spread_in_decades": 4.9, "rate_over_that_with_D_for_every_moving_H": 1.1}, "reverse at 400 °C": {"log10_per_second": {"HSE06": 3.8, "HISS": 2.6, "r²SCAN": 3.9, "r²SCAN+rVV10": 3.9, "RPBE": 5.6}, "spread_in_decades": 3.0, "rate_over_that_with_D_for_every_moving_H": 1.0}}, "electrons_in_HSE06": {"gap of Si, eV": 1.13, "start": {"iao_charges": {"H245": -0.09, "F246": -0.49, "H247": 0.43, "Si115": 0.12}}, "top": {"iao_charges": {"H245": 0.02, "F246": -0.5, "H247": 0.01, "Si115": 0.27}}, "end": {"iao_charges": {"H245": 0.0, "F246": -0.54, "H247": 0.03, "Si115": 0.58}}}, "ends_in_HSE06": {"start": [{"atom": "H245", "bonds_angstrom": {"Si115": 1.461}}, {"atom": "F246", "bonds_angstrom": {"H247": 0.948}}, {"atom": "H247", "bonds_angstrom": {"F246": 0.948}}, {"atom": "Si115", "bonds_angstrom": {"H245": 1.461, "Si100": 2.349, "Si106": 2.389, "Si118": 2.469}, "bond_angles_degrees": [98.8, 99.7, 106.1, 109.8, 116.9, 122.6]}], "end": [{"atom": "H245", "bonds_angstrom": {"H247": 0.742}}, {"atom": "F246", "bonds_angstrom": {"Si115": 1.621}}, {"atom": "H247", "bonds_angstrom": {"H245": 0.742}}, {"atom": "Si115", "bonds_angstrom": {"F246": 1.621, "Si100": 2.35, "Si118": 2.432, "Si106": 2.459}, "bond_angles_degrees": [100.0, 101.7, 103.2, 113.9, 117.8, 118.9]}]}, "near_atoms_in_HSE06_angstrom": {"start": {"H247": [0.31, 1.43, 1.09], "H245": [-1.69, 0.67, -0.15], "O237": [1.65, 0.93, 0.42], "Si189": [1.96, -0.38, 1.35], "O236": [-2.01, -1.59, -0.06], "F246": [-0.51, 1.76, 1.44], "Si100": [0.17, 1.62, -2.26], "N128": [2.16, -1.91, 0.51], "O239": [-1.2, -1.38, 2.37], "N161": [1.04, -0.08, 2.87], "Si109": [1.99, 2.08, -0.79], "Si115": [-1.74, 1.91, -0.92], "Si190": [-2.47, -1.11, 1.41], "Si103": [0.1, -2.62, -2.16], "Si93": [0.16, -0.52, -3.42], "Si196": [-0.48, -0.49, 3.53], "N136": [-3.08, 0.45, 1.9], "Si117": [-1.97, -2.99, -0.93], "Si112": [2.04, -3.01, -0.84], "O224": [-1.3, 0.91, 3.79], "N155": [1.59, 2.76, 2.69], "N157": [1.89, 3.73, -0.07], "Si211": [1.58, 1.34, 3.7], "Si118": [-1.58, 4.02, 0.34], "Si106": [-3.61, 1.39, -2.32], "Si216": [1.33, 4.0, 1.59], "N138": [-0.3, 4.52, 1.5], "Si184": [-4.67, 0.7, 1.4], "N173": [-3.07, 4.6, 0.99]}, "top, those over 0.1 Å from the start": {"H247": [0.0, 0.0, 0.0], "H245": [-0.13, -0.73, 0.03], "O237": [1.89, 1.0, 0.45], "O236": [-2.15, -1.51, -0.13], "F246": [-1.39, 2.23, 0.69], "Si100": [0.23, 1.54, -2.23], "Si115": [-1.72, 2.24, -1.17], "O224": [-1.29, 0.92, 3.67], "Si106": [-3.59, 1.25, -2.27]}, "end, those over 0.1 Å from the start": {"H247": [-0.05, -0.99, -0.08], "H245": [0.38, -0.61, -0.54], "O237": [1.85, 0.97, 0.42], "O236": [-2.15, -1.55, -0.11], "F246": [-1.14, 0.92, 0.4], "Si115": [-1.57, 1.93, -0.8], "O224": [-1.31, 0.93, 3.67], "Si106": [-3.51, 1.32, -2.18]}}, "run_times": ["r²SCAN relaxation in our DFT code (244 atoms): 43 s on 16 vCPUs (AMD EPYC).", "r²SCAN single point with a search for lower states in our DFT code, 2 runs (244 atoms): 87 to 292 s each on 16 vCPUs (AMD EPYC, Intel Xeon).", "sketches of the reaction's routes from a model of springs: 4 s on 2 vCPUs (AMD EPYC).", "searches for saddles and their ends with a learned potential, and not DFT (246 atoms): 108 s on one shared H100.", "r²SCAN single point in our DFT code, 2 runs (246 atoms): 45 to 52 s each on 16 vCPUs (AMD EPYC, Intel Xeon).", "r²SCAN relaxation of a reaction's end in our DFT code, 5 runs (244 to 246 atoms): 74 to 236 s each on 16 vCPUs (AMD EPYC, Intel Xeon).", "search of the reaction's routes with the learned potential PET-MAD (246 atoms): 875 s on 16 vCPUs (Intel Xeon).", "r²SCAN elastic band in our DFT code (246 atoms): 1,948 s on 16 vCPUs (Intel Xeon 6975P-C).", "r²SCAN single point with a search for lower states in our DFT code, 3 runs (246 atoms): 12 to 14 s each on one H100.", "HSE06 relaxation in our DFT code (244 atoms): 251 s on 16 vCPUs (AMD EPYC).", "HSE06 single point with a search for lower states in our DFT code (244 atoms): 364 s on 32 vCPUs (AMD EPYC).", "HSE06 relaxation of a reaction's end in our DFT code, 3 runs (244 to 246 atoms): 14 to 19 s each on one H100.", "HSE06 elastic band in our DFT code (246 atoms): 140 s on one H100.", "HSE06 single point with a search for lower states in our DFT code, 4 runs (244 to 246 atoms): 31 to 32 s each on one H100.", "HISS single point with a search for lower states in our DFT code, 4 runs (244 to 246 atoms): 45 to 52 s each on one H100.", "HISS single point with a search for lower states in our DFT code (244 atoms): 365 s on 32 vCPUs (AMD EPYC).", "RPBE single point with a search for lower states in our DFT code, 3 runs (246 atoms): 10 to 13 s each on one H100.", "RPBE single point with a search for lower states in our DFT code, 2 runs (244 atoms): 56 to 126 s each on 16 vCPUs (AMD EPYC, Intel Xeon).", "r²SCAN+rVV10 single point with a search for lower states in our DFT code, 3 runs (246 atoms): 11 to 14 s each on one H100.", "r²SCAN+rVV10 single point with a search for lower states in our DFT code, 2 runs (244 atoms): 101 to 315 s each on 16 vCPUs (AMD EPYC, Intel Xeon).", "r²SCAN displacements of hydrogen in our DFT code, 3 runs (246 atoms): 325 to 465 s each on 16 vCPUs (Intel Xeon)."]}